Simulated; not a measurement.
{"step": "RhCl(PF3)2* → Rh(PF3)2* + Cl*", "face": "Rh(211)", "about": "Part of a network of reactions for the thermal atomic layer deposition of Rh on itself. The slab was cut from the crystal at rev-vdW-DF2's lattice (a = 3.811 Å), and is 8.4 Å thick, with its lowest 50% of atoms held. It has (111) terraces three atoms wide, between (100) steps. In rev-vdW-DF2's tests of this slab with Cl, CO and an adatom, a finer k-mesh than the energies' moved an energy of adsorption by up to 0.02 eV (1.3%), a wider cell (where the site was the same) by 0.006 eV (0.4%), and more held layers by 0.03 eV (1.7%), where the percentages are of those energies' mean size. The clean slab has no moment in rev-vdW-DF2, but r²SCAN+rVV10 has a magnetic state that is 2 meV an atom lower, which isn't used.", "method": "Plane-wave PAW DFT in our DFT code. rev-vdW-DF2 made the structures and vibrations, from starts that learned potentials proposed, and r²SCAN+rVV10, optB88-vdW and RPBE are single points on those structures. optB88-vdW is close kin to rev-vdW-DF2, so their agreement shows little. RPBE has no dispersion, so it binds large fragments too weakly, to the slab and to each other. A star marks what is adsorbed. Energies are electronic, with no zero-point energy unless they say so. PET-MAD ran with D3 dispersion. The slab is Rh120, with its lowest 60 atoms held, in a cell of 1.78 nm² by 27.5 Å, with a dipole correction. Its k-mesh is 2×2 shifted for structures and 2×2 shifted for energies, which are extrapolated from a Gaussian smearing of 0.2 eV. Each energy had a search for lower electronic states. rev-vdW-DF2's also tested for a magnet, and the other methods have spin only where it found one. In a bond or a structure the slab's atoms are marked (s) and the layer's (l), and z is from the slab's highest atom under the layer alone. Atoms count as bonded within 1.22 times the sum of their covalent radii plus 0.1 Å, and hollows of different stacking aren't told apart. Wavenumbers are with the slab held still, so by the reduced mass the stretch of a bond to one of its atoms is too low, by up to about half where that atom is much the lighter. The layer is held still too, so the stretch of a heavy atom's bond to one of its light atoms can be several times too low. The layer serves as the surface. Its atoms stay near their places in the lowest arrangement found in which all touch the slab, and none of the slab's moves by over about 1.8 Å. Each energy is taken against that layer alone. Whatever the equation names is added to the whole layer. Whether such a layer would form, or last at a process's temperature, isn't tested here. Each reactant and product is at its lowest found, in a cell of its own with the whole layer.", "the_layer_alone_in_rev-vdW-DF2": {"copies_by_their_bonds": {"B to 5 Rh": 11, "B to 6 Rh": 6, "B to 7 Rh": 2, "B to 3 Rh": 1}, "contacts_of_bonding_length_between_copies": {"B–B": 2}, "copies_under_a_slab_atom": 9, "it_rebuilds_the_face": "It moves atoms of the slab by up to about 1.6 Å."}, "search": "The learned potential PET-MAD began 18 scans and 40 guesses with the bonds half made, and refined the lowest. DFT tried 3 of its lowest paths, and a lower one may exist. Moves between sites are taken to be faster than the step.", "known_errors": ["Against 15 barriers of small molecules on Ru, Rh, Ir and NiAl, derived from measurements (three are those of functionals that match molecular beams, one of them RPBE), the mean absolute error was 0.41 eV (46% of the mean size) in rev-vdW-DF2, 0.50 (55%) in r²SCAN+rVV10, 0.35 (39%) in optB88-vdW and 0.16 (18%) in RPBE. On average rev-vdW-DF2 put the 7 from the gas 0.56 eV (77%) too low, the 5 splittings on the surface 0.29 eV (31%) too low and the 3 recombinations 0.28 eV (22%) too high. In rev-vdW-DF2, 29 differences between them of over 0.2 eV (0.87 on average) were 58% off, and 86% had the right sign. So rev-vdW-DF2 missed our pass mark (0.2 eV and 25%, with differences under 50% off and 85% right in sign). RPBE met it. Trends between faces are barely tested. No measured case had a halogen, a precursor or a large ligand, or was on Mo or a silicide.", "In all 26 whole reactions that were checked against tabulated enthalpies (of metal halides, carbonyls and RuO₄), all four methods put the way from the gaseous precursor to the film too far uphill, by a mean 1.6 to 1.9 eV a molecule (47% to 57% of the mean size). Their spread doesn't show this error, and how it's shared among the steps is unknown.", "That check is of clean faces. Among spectators only two values were checked, water's binding among O on Ru and CO's barrier to burning among O on Rh (with 0.44 of a layer, against the measured 0.5), and the mean absolute error was 0.18 eV (20% of the mean size) in rev-vdW-DF2, 0.33 (37%) in r²SCAN+rVV10, 0.18 (21%) in optB88-vdW and 0.27 (30%) in RPBE. These are too few for a pass.", "A lower arrangement may exist. A fragment that is no step's reactant has seldom had such a start.", "Of 161 random states and tops on covered faces, a search twice as long from another seed found one lower by over 0.1 eV for 29 (18%), by 1.12 eV at most, and only a higher one for 25. It found one for 1 of the 2 that had none.", "In 14 random cases with no spin in the narrower cells, VASP's r²SCAN+rVV10 gave the saddles' heights over their two ends within 0.008 eV of this program's on average (1.0% of their mean size), and 0.04 eV at worst."], "outcome": "On the lowest proposed path DFT couldn't converge this step's saddle, so the barrier is only an estimate, which may be too high or too low. The top is no stationary point: DFT relaxed it with its reacting coordinates held where PET-MAD's path was highest, and with springs on any other bond within the adsorbate that was about to part. ", "top_above_the_reactants_eV": {"clean": {"rev-vdW-DF2": 0.08, "r²SCAN+rVV10": 0.07, "optB88-vdW": 0.07, "RPBE": 0.03}}, "top_above_the_free_molecule_eV": {"clean": {"rev-vdW-DF2": -4.16, "r²SCAN+rVV10": -4.73, "optB88-vdW": -4.16, "RPBE": -2.19}}, "in_rev-vdW-DF2": {"apart": {"RhCl(PF3)2*": "Rh to 1 B and 4 Rh; Cl to 2 Rh; P to 1 Rh"}, "at_the_top": {"bonds_to_the_slab_Å": {"Rh1–B(l)": [2.03], "Rh1–Rh(s)": [2.65, 2.83, 2.9, 2.92], "Cl2–Rh(s)": [2.46, 2.5, 2.63], "P4–Rh(s)": [2.22]}, "own_bonds_Å": {"Rh1–P4": 2.72, "F3–P4": 1.6, "P4–F5": 1.58, "P4–F6": 1.6, "Rh1–P8": 2.17, "F7–P8": 1.58, "P8–F9": 1.58, "P8–F10": 1.58}, "bader_charge_e": -0.62, "bader_charges_e": {"Rh1": -0.14, "Cl2": -0.43, "F3": -0.8, "P4": 2.32, "F5": -0.8, "F6": -0.8, "F7": -0.8, "P8": 2.42, "F9": -0.79, "F10": -0.8}, "work_function_eV": {"the_layer_alone": 5.22, "with_it": 5.47}, "wavenumbers_cm-1": "25 33 36 42 44 56 70 82 102 126 131 163 168 190 195 217 229 267 310 342 347 358 479 491 741 759 791 809 816 825", "structure_Å": "Rh1 0.00 0.00 0.86; Cl2 2.61 -2.04 1.31; F3 1.81 1.51 2.37; P4 0.73 2.49 1.71; F5 -0.30 2.55 2.90; F6 1.51 3.82 2.14; F7 -2.30 0.19 3.21; P8 -1.12 -0.66 2.60; F9 -0.32 -0.92 3.94; F10 -1.89 -2.04 2.53; Rh(s) 1.01 -2.37 -0.52; Rh(s) -0.02 2.61 -0.38; Rh(s) 0.94 0.30 -1.60; Rh(s) -2.47 1.10 0.04; B(l) -1.09 -0.21 -0.83; Rh(s) 3.35 -0.66 -0.65; Rh(s) 3.70 -3.32 -0.72"}}, "notes": ["On the clean face, the Rh–Cl distance is already 2.88 Å in the minimum before the saddle, which is past what counts as a bond. "], "doubts": ["Some of these results are doubtful; see the notes after them."], "notes_on_the_results": {"doubts": ["RhCl(PF3)2* moves an atom of the slab or the layer by 0.97 Å, so it doesn't simply lie on the face as that was cut.", "On PET-MAD 46 of 112 starts of RhCl(PF3)2* broke up, so it may split as it lands. Its state is only the lowest that stayed whole.", "RhCl(PF3)2* on the clean face is 0.16 eV higher in rev-vdW-DF2 in the lowest pose found with no bond past the usual limit.", "In rev-vdW-DF2 3 of 5 starts of RhCl(PF3)2* on the clean face didn't stay as they were. The lowest of those became Rh(PF3)* + PF3* + Cl*, 0.68 eV below the given state, which may be short-lived.", "On PET-MAD 63 of 112 starts of RhCl(PF3)2* on the clean face broke up, so it may split as it lands. Its state is only the lowest that stayed whole.", "The top moves an atom of the slab or the layer by 0.99 Å, so it doesn't simply lie on the face as that was cut."]}, "run_times": ["a search for a fragment's layers with the learned potential PET-MAD (162 atoms): 10,032 s on 16 vCPUs (AMD EPYC).", "anneals by molecular dynamics, and relaxations with a learned potential, and not DFT (140 atoms): 76 s on one shared H100.", "relaxations with a learned potential, and not DFT (140 atoms): 1 s on one shared H100.", "rev-vdW-DF2 relaxation of a slab in our DFT code, 5 runs (140 atoms): 194 to 545 s each on 16 vCPUs (AMD EPYC).", "rev-vdW-DF2 single point on a slab in our DFT code, with a search for lower electronic states, 4 runs (140 to 150 atoms): 91 to 1,140 s each on 16 vCPUs (AMD EPYC, Intel Xeon).", "a search for a fragment's poses with the learned potential PET-MAD (150 atoms): 2,792 s on 16 vCPUs (AMD EPYC).", "a search for a step's saddles with the learned potential PET-MAD (150 atoms): 2,202 s on 16 vCPUs (AMD EPYC).", "rev-vdW-DF2 search for a saddle and its ends in our DFT code, with the learned potential PET-MAD choosing the steps (150 atoms): 6,019 s on 16 vCPUs (Intel Xeon).", "r²SCAN+rVV10 single point on a slab in our DFT code, with a search for lower electronic states, 2 runs (140 to 150 atoms): 391 to 618 s each on 16 vCPUs (AMD EPYC, Intel Xeon).", "optB88-vdW single point on a slab in our DFT code, with a search for lower electronic states, 2 runs (140 to 150 atoms): 478 to 731 s each on 16 vCPUs (Intel Xeon).", "RPBE single point on a slab in our DFT code, with a search for lower electronic states, 2 runs (140 to 150 atoms): 81 to 86 s each on 16 vCPUs (AMD EPYC).", "rev-vdW-DF2 force constants of an adsorbate by finite differences in our DFT code, 2 runs (150 atoms): 2,547 to 3,477 s each on 16 vCPUs (Intel Xeon)."]}